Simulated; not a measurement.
{"formula": "La4CuAu", "space_group": "Pnma", "property": "Bader charges", "method": {"name": "r²SCAN, with Bader's analysis of the density", "program": "our DFT code", "known_error": "In our tests on over 100 crystals, our DFT code's and VASP's mean charges of an element differed by 0.01 e in the median, and by about 0.3 e at most, in perchlorates, where our DFT code's match a calculation with all the electrons."}, "notes": ["Sites are numbered by element in the order of the structure's list, and are given only where an element's atoms differ by 0.05 e or more.", "A Bader charge is not an oxidation state: in a salt it's usually smaller, and in an alloy it also counts how the atoms share the space.", "Our own script averages the atoms' charges, and gives any maximum of the density on a bond between two like atoms of a non-metal or metalloid to those atoms.", "Electrons between the atoms, as in an electride, count as an atom's unless the density has a maximum there.", "The values leave out spin–orbit coupling."], "caution": "The crystal's structure or ground state is in some doubt; see the notes after the results.", "structure": {"cell": {"a": 8.409, "b": 3.987, "c": 20.929}, "sites": [["La", "4c", 0.038, 0.25, 0.0662], ["La", "4c", 0.3424, 0.25, 0.9382], ["La", "4c", 0.3716, 0.25, 0.1623], ["La", "4c", 0.4738, 0.25, 0.7151], ["Cu", "4c", 0.2086, 0.25, 0.552], ["Au", "4c", 0.2386, 0.25, 0.3171]], "relaxed_in": "r²SCAN", "starting_structure": "a calculated one from the Alexandria database"}, "values": {"mean_charges_e": {"La": 0.8, "Cu": -1.47, "Au": -1.73}, "charges_of_unlike_sites_e": {"La1": 0.52, "La2": 1.1, "La3": 0.68, "La4": 0.9}, "mean_basin_volumes_Å3": {"La": 28.4, "Cu": 27.3, "Au": 34.4}}, "ground_state": {"method": "r²SCAN", "program": "our DFT code", "energy_above_hull_meV_per_atom": 65, "magnetic_order": "none"}, "notes_on_the_results": {"notes": ["The remaining notes are on the crystal's structure and ground state.", "Started from a learned potential's guess instead, DFT relaxes the crystal into another form, with space group Pnma and 29.62 Å³ per atom, which is 7 meV per atom lower, and which the energy above the hull doesn't count."]}, "run_times": {"this_property": ["Our DFT code, r²SCAN single point with Bader charges (24 atoms, 132 k-points): 1.7 min on 16 vCPUs (Intel Xeon)."]}}